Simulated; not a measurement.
{"material": "amorphous Ba₂Ga₂O₅ on GaN", "family": "amorphous insulators on GaN and silicon carbide", "design": {"channel": "GaN", "host": "Ga", "guest": "Ba", "share": 0.5, "nitrogen": 0}, "what": "one cell of amorphous Ba₂Ga₂O₅", "formula": "Ba24Ga24O60", "method": "Quenched from the melt with the learned potential PET-MAD, which also gave the vibrations, and relaxed with its cell in r²SCAN (our DFT code). The gap with vibrations is from one snapshot, so its difference from the gap at rest is noisy. A gap is at Γ. It passes over one filled level for every 20 anions, and up to as many empty ones that are spread over fewer than ten atoms. The optical permittivity is from r²SCAN in VASP.", "check_against_measurements": {"summary": "Barriers for holes were compared with 18 photoemission values from three groups, mostly of simple oxides on GaN. A change of insulator within one group's values was 0.63 eV off, against 1.03 eV for predicting no change, but among the metal oxides alone it was hardly better than predicting no change. Barriers for electrons failed the same check (1.6 eV off, no better than no change), and oxynitrides, the interface's own dipole and the other properties are unchecked.", "properties": {"barrier for holes": {"bar": "missed, with an error in a change of 0.63 eV, where 0.5 was allowed and predicting no change gives 1.03", "least_change_taken_as_resolved": "0.65 eV"}}, "failed": {"barrier for electrons": "an error in a change of 1.63 eV, against a bar of 0.50 and 1.60 for predicting no change"}}, "known_limit": "Against 12 measured cases on GaN and SiC, ten of this method's conduction edges were within about 0.8 eV, as often high as low. MgO's was about 3 eV too low, and that of an oxide of Al and Ti 1.5 eV too high. So a change in the barrier for electrons between insulators was no better than predicting none.", "caveats": ["By our own rule, a cell is partly crystallised if its cations' strongest Bragg peak is over half a perfect crystal's. Glassy ones have 0.15 to 0.4 of it, and some lie between.", "The hybrid's gaps of these glasses can miss those of real films by about 2 eV either way. Silica's is 9.9 eV against a measured 8.9 (Afanas'ev and Stesmans, 2000), and MgO's barriers on GaN are 2.3 eV for holes and 0.1 for electrons, against a measured 1.2 and 2.8 (Supardan and colleagues, 2019)."], "quench_ps": 13.8, "partly_crystallised": false, "density_g_cm3": 4.942, "optical_permittivity_zz": 3.225, "gap_ev": {"r2scan": 2.905, "hse06": 3.869, "dielectric_dependent_pbe0": 5.12, "dielectric_dependent_pbe0_with_vibrations": 5.037}, "cations": {"Ba": {"anions_around": 5.958, "median_bond_angstrom": 2.744}, "Ga": {"anions_around": 4.0, "median_bond_angstrom": 1.851}}, "largest_force_left_ev_angstrom": 0.06, "structure_from_learned_potential": {"lattice_angstrom": [[12.591, 0.0, 0.0], [0.0, 12.591, 0.0], [0.0, 0.0, 12.591]], "sites_fractional": [["O", 0.5944, 0.6939, 0.5546], ["O", 0.1236, 0.4672, 0.1975], ["Ba", 0.6445, 0.8474, 0.9389], ["O", 0.8957, 0.7495, 0.3323], ["O", 0.3803, 0.5093, 0.5976], ["Ga", 0.7606, 0.1204, 0.9104], ["O", 0.5329, 0.7993, 0.3121], ["Ga", 0.4023, 0.4841, 0.7459], ["O", 0.9486, 0.2495, 0.6257], ["Ba", 0.6685, 0.9398, 0.2123], ["O", 0.5646, 0.4059, 0.9506], ["Ga", 0.8907, 0.1025, 0.376], ["O", 0.4194, 0.8772, 0.514], ["Ga", 0.1718, 0.4965, 0.8426], ["O", 0.0115, 0.0295, 0.3945], ["Ga", 0.8844, 0.3288, 0.519], ["O", 0.2291, 0.5067, 0.3906], ["Ga", 0.6039, 0.5332, 0.8836], ["Ga", 0.0388, 0.5137, 0.0889], ["O", 0.0449, 0.0855, 0.1053], ["O", 0.769, 0.8707, 0.5482], ["O", 0.8061, 0.6346, 0.5451], ["Ga", 0.8149, 0.6281, 0.8041], ["Ba", 0.9231, 0.3623, 0.8169], ["Ga", 0.4858, 0.9152, 0.3867], ["Ba", 0.6316, 0.5035, 0.6086], ["O", 0.0521, 0.9486, 0.9154], ["Ga", 0.269, 0.8789, 0.5078], ["Ga", 0.8913, 0.1158, 0.6412], ["O", 0.8424, 0.6877, 0.9352], ["Ba", 0.0543, 0.7544, 0.9704], ["Ba", 0.0451, 0.2624, 0.214], ["Ga", 0.5435, 0.0181, 0.7632], ["Ba", 0.1683, 0.4569, 0.5778], ["Ba", 0.1769, 0.9892, 0.2748], ["O", 0.1085, 0.5442, 0.9648], ["O", 0.7965, 0.4828, 0.2995], ["O", 0.9898, 0.0121, 0.6497], ["O", 0.527, 0.9163, 0.0774], ["Ba", 0.4404, 0.7512, 0.6848], ["O", 0.8118, 0.0248, 0.0069], ["O", 0.7231, 0.5099, 0.8023], ["Ga", 0.8983, 0.7552, 0.1885], ["Ba", 0.1684, 0.9654, 0.7463], ["O", 0.3964, 0.0064, 0.3151], ["O", 0.4931, 0.8936, 0.8132], ["O", 0.3326, 0.6167, 0.2093], ["Ba", 0.3788, 0.819, 0.1702], ["Ba", 0.4125, 0.0436, 0.9743], ["O", 0.9452, 0.8743, 0.1229], ["Ba", 0.0178, 0.5756, 0.3472], ["O", 0.4738, 0.3591, 0.704], ["O", 0.6267, 0.0685, 0.877], ["Ba", 0.8906, 0.9119, 0.8033], ["O", 0.615, 0.0463, 0.638], ["O", 0.9261, 0.5589, 0.7396], ["O", 0.7122, 0.3182, 0.1531], ["O", 0.6069, 0.0036, 0.4115], ["Ga", 0.1282, 0.7063, 0.6757], ["Ba", 0.3624, 0.6589, 0.4125], ["O", 0.1171, 0.3785, 0.7795], ["Ga", 0.6946, 0.9935, 0.5273], ["O", 0.5041, 0.3216, 0.4623], ["O", 0.2937, 0.2776, 0.5723], ["Ga", 0.6844, 0.3551, 0.0154], ["O", 0.7516, 0.2669, 0.9201], ["Ba", 0.2856, 0.2521, 0.795], ["Ba", 0.3739, 0.2339, 0.3028], ["O", 0.1931, 0.1904, 0.3234], ["Ga", 0.1391, 0.025, 0.0029], ["Ga", 0.9146, 0.0177, 0.1166], ["O", 0.7481, 0.7461, 0.746], ["O", 0.2344, 0.0135, 0.5483], ["Ba", 0.7077, 0.6691, 0.3528], ["O", 0.0452, 0.7918, 0.7547], ["Ba", 0.4044, 0.5067, 0.0463], ["Ba", 0.6392, 0.2446, 0.7267], ["O", 0.8086, 0.0902, 0.5093], ["Ba", 0.9756, 0.857, 0.4954], ["O", 0.8402, 0.071, 0.2404], ["Ba", 0.1186, 0.1694, 0.5071], ["O", 0.4349, 0.1142, 0.7538], ["O", 0.2218, 0.1056, 0.9117], ["O", 0.9814, 0.641, 0.1399], ["O", 0.7532, 0.4921, 0.0459], ["Ga", 0.4117, 0.3628, 0.5641], ["O", 0.8243, 0.1208, 0.7734], ["O", 0.7548, 0.7299, 0.1482], ["Ga", 0.8141, 0.431, 0.1679], ["O", 0.2012, 0.5984, 0.7413], ["O", 0.9069, 0.2522, 0.3899], ["O", 0.2427, 0.9451, 0.074], ["O", 0.6099, 0.6442, 0.9793], ["Ga", 0.7212, 0.7449, 0.6028], ["O", 0.5023, 0.5791, 0.7884], ["O", 0.224, 0.815, 0.3871], ["Ba", 0.4221, 0.0973, 0.5454], ["O", 0.9414, 0.4042, 0.0984], ["O", 0.3441, 0.3875, 0.1886], ["Ba", 0.687, 0.2945, 0.3592], ["O", 0.24, 0.7912, 0.6258], ["O", 0.0515, 0.6524, 0.5584], ["O", 0.9616, 0.4537, 0.5185], ["Ga", 0.7474, 0.6369, 0.036], ["O", 0.745, 0.3441, 0.5532], ["Ga", 0.9292, 0.5769, 0.5957], ["Ga", 0.2603, 0.4919, 0.2486], ["O", 0.316, 0.4537, 0.8601]]}, "structure_after_r2scan": {"lattice_angstrom": [[12.699, -0.147, 0.348], [-0.147, 12.559, -0.482], [0.348, -0.482, 12.521]], "sites_fractional": [["O", 0.6102, 0.7005, 0.5615], ["O", 0.1068, 0.4808, 0.2023], ["Ba", 0.6247, 0.844, 0.9293], ["O", 0.8947, 0.7582, 0.339], ["O", 0.3836, 0.5165, 0.6003], ["Ga", 0.7515, 0.1186, 0.9131], ["O", 0.5071, 0.7672, 0.3154], ["Ga", 0.4104, 0.489, 0.7426], ["O", 0.9397, 0.25, 0.6374], ["Ba", 0.6503, 0.9601, 0.2094], ["O", 0.5667, 0.4067, 0.9406], ["Ga", 0.887, 0.0946, 0.3817], ["O", 0.4244, 0.8794, 0.5229], ["Ga", 0.1748, 0.5042, 0.8339], ["O", 0.002, 0.0199, 0.4007], ["Ga", 0.8825, 0.3196, 0.5298], ["O", 0.2537, 0.4658, 0.3759], ["Ga", 0.6077, 0.5351, 0.88], ["Ga", 0.0339, 0.5195, 0.0887], ["O", 0.0337, 0.0938, 0.1059], ["O", 0.7921, 0.8747, 0.6019], ["O", 0.8229, 0.6334, 0.5501], ["Ga", 0.8175, 0.6233, 0.8098], ["Ba", 0.9324, 0.3725, 0.8365], ["Ga", 0.5147, 0.8901, 0.4039], ["Ba", 0.6405, 0.5027, 0.5998], ["O", 0.044, 0.9499, 0.9149], ["Ga", 0.2788, 0.8861, 0.5016], ["Ga", 0.8919, 0.1112, 0.6473], ["O", 0.8445, 0.6892, 0.9414], ["Ba", 0.0494, 0.755, 0.9614], ["Ba", 0.0474, 0.2712, 0.219], ["Ga", 0.5389, 0.0208, 0.7633], ["Ba", 0.1711, 0.4515, 0.5688], ["Ba", 0.1404, 0.9775, 0.2563], ["O", 0.1025, 0.544, 0.9605], ["O", 0.7992, 0.4826, 0.2983], ["O", 0.001, 0.0221, 0.6516], ["O", 0.5075, 0.9163, 0.0779], ["Ba", 0.436, 0.7467, 0.6767], ["O", 0.8032, 0.0295, 0.0097], ["O", 0.7284, 0.5017, 0.799], ["Ga", 0.8954, 0.7659, 0.195], ["Ba", 0.1669, 0.9689, 0.7453], ["O", 0.4896, 0.0169, 0.3444], ["O", 0.4798, 0.8978, 0.8098], ["O", 0.3178, 0.6145, 0.2043], ["Ba", 0.3679, 0.8179, 0.1818], ["Ba", 0.398, 0.0397, 0.9773], ["O", 0.9483, 0.8837, 0.1318], ["Ba", 0.9785, 0.5742, 0.3501], ["O", 0.4782, 0.3628, 0.6894], ["O", 0.6185, 0.0643, 0.8839], ["Ba", 0.886, 0.9103, 0.8051], ["O", 0.609, 0.0387, 0.6319], ["O", 0.9357, 0.5606, 0.7451], ["O", 0.7013, 0.3262, 0.1461], ["O", 0.6611, 0.9055, 0.4199], ["Ga", 0.1321, 0.7068, 0.6668], ["Ba", 0.3515, 0.6526, 0.4075], ["O", 0.1253, 0.3816, 0.765], ["Ga", 0.71, 0.9713, 0.5426], ["O", 0.5173, 0.3498, 0.4437], ["O", 0.3045, 0.2817, 0.5485], ["Ga", 0.6794, 0.3634, 0.0107], ["O", 0.7512, 0.2669, 0.9178], ["Ba", 0.2881, 0.2543, 0.7959], ["Ba", 0.3513, 0.2749, 0.3104], ["O", 0.1833, 0.1751, 0.3145], ["Ga", 0.1309, 0.0305, 0.0004], ["Ga", 0.9046, 0.0217, 0.1145], ["O", 0.744, 0.7329, 0.7618], ["O", 0.2439, 0.0205, 0.5537], ["Ba", 0.6953, 0.6887, 0.3576], ["O", 0.0416, 0.7974, 0.7383], ["Ba", 0.404, 0.5104, 0.0376], ["Ba", 0.6414, 0.2496, 0.7347], ["O", 0.8101, 0.0809, 0.5188], ["Ba", 0.983, 0.8535, 0.5068], ["O", 0.8313, 0.0743, 0.247], ["Ba", 0.1191, 0.1611, 0.5096], ["O", 0.4421, 0.1261, 0.7619], ["O", 0.2151, 0.1133, 0.913], ["O", 0.9753, 0.6491, 0.1378], ["O", 0.754, 0.4985, 0.0467], ["Ga", 0.4197, 0.3721, 0.5525], ["O", 0.8119, 0.1029, 0.7729], ["O", 0.7531, 0.7419, 0.1587], ["Ga", 0.8113, 0.4332, 0.1595], ["O", 0.1998, 0.614, 0.7453], ["O", 0.9107, 0.2434, 0.3961], ["O", 0.2278, 0.9453, 0.063], ["O", 0.6109, 0.6438, 0.9874], ["Ga", 0.7352, 0.7413, 0.6176], ["O", 0.5109, 0.5838, 0.7909], ["O", 0.2448, 0.8341, 0.369], ["Ba", 0.4329, 0.1042, 0.5386], ["O", 0.9399, 0.403, 0.0871], ["O", 0.3182, 0.3794, 0.1525], ["Ba", 0.6979, 0.2948, 0.3514], ["O", 0.2421, 0.7861, 0.604], ["O", 0.0621, 0.6393, 0.5512], ["O", 0.9631, 0.4433, 0.5206], ["Ga", 0.7447, 0.6451, 0.0428], ["O", 0.7416, 0.3351, 0.5556], ["Ga", 0.9378, 0.5713, 0.6013], ["Ga", 0.2473, 0.4877, 0.2327], ["O", 0.3155, 0.466, 0.8539]]}, "run_times": ["r²SCAN and HSE06 on the channel's crystal in our DFT code (4 atoms): 11 s on 16 vCPUs (Intel Xeon).", "melt, quench and vibrations of the glass with PET-MAD, 6 runs (108 atoms): 1,733 to 1,853 s each on 4 vCPUs (AMD EPYC).", "r²SCAN relaxation of the glass in our DFT code, 6 runs (108 atoms): 305 to 753 s each on 16 vCPUs (AMD EPYC, Intel Xeon).", "levels of the glass in our DFT code, once with HSE06 and twice with dielectric-dependent PBE0, 6 runs (108 atoms): 420 to 962 s each on 16 vCPUs (AMD EPYC, Intel Xeon).", "melt and quench of the insulator on the channel with PET-MAD, 10 runs (285 atoms): 1,143 to 1,319 s each on 16 vCPUs (AMD EPYC).", "r²SCAN relaxation of the stack in our DFT code, 10 runs (375 atoms): 440 to 1,675 s each on 16 vCPUs (Intel Xeon)."]}